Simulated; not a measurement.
{"formula": "Y4Bi3As", "space_group": "Cmmm", "property": "electric field gradients and quadrupole couplings", "method": {"name": "r²SCAN+rVV10", "program": "dft", "known_error": "In our tests on 74 crystals, 83 quadrupole couplings of various elements lay typically 10% from the measured ones, and within 25% four times in five, though small ones can be far off."}, "notes": ["The gradients are for atoms at rest. Vzz is the tensor's principal value of largest size. A coupling is the size of eQVzz/h, for the isotope's tabulated quadrupole moment Q (Stone, IAEA, INDC(NDS)-0833, 2021, and for Bi arXiv:2503.19488). A site's number counts its element's sites in the structure's order. The gradients are calculated with harder PAW data than usual, which can change the gradients at elements other than Bi by about a tenth.", "Spin–orbit coupling is left out, which can move the gradients at and beside Bi. In our tests it moved some heavy elements' by next to nothing, and Bi's in Bi₂Se₃ by over half."], "caution": "Some of these results are doubtful; see the notes after them.", "structure": {"cell": {"a": 8.756, "b": 12.348, "c": 4.35}, "sites": [["Y", "4g", 0.2353, 0, 0], ["Y", "4j", 0, 0.2421, 0.5], ["Bi", "2c", 0.5, 0, 0.5], ["Bi", "4e", 0.25, 0.25, 0], ["As", "2d", 0, 0, 0.5]], "relaxed_in": "r²SCAN+rVV10", "starting_structure": "a calculated one from the Alexandria database"}, "values": {"sites": {"Y1": {"Vzz_1e21_V_per_m2": -0.5, "asymmetry": 0.07}, "Y2": {"Vzz_1e21_V_per_m2": 0.54, "asymmetry": 0.14}, "Bi1": {"Vzz_1e21_V_per_m2": 1.68, "asymmetry": 0.71, "Vzz_axis": "along b (towards a neighbouring Y)", "isotope": "209Bi", "quadrupole_coupling_size_MHz": 17.1, "highest_NQR_line_MHz": 2.73}, "Bi2": {"Vzz_1e21_V_per_m2": -1.64, "asymmetry": 0.87, "Vzz_axis": "at 32° to its shortest bond (to Y)", "isotope": "209Bi", "quadrupole_coupling_size_MHz": 16.7, "highest_NQR_line_MHz": 2.61}, "As": {"Vzz_1e21_V_per_m2": -0.81, "asymmetry": 0.88, "isotope": "75As", "quadrupole_coupling_size_MHz": 6.12, "highest_NQR_line_MHz": 3.43}}}, "ground_state": {"method": "r²SCAN+rVV10", "program": "dft", "energy_above_hull_meV_per_atom": 36, "magnetic_order": "none"}, "notes_on_the_results": {"notes": ["At Bi1, a coarser mesh of k-points changes the gradient by 13%.", "At Bi2, a coarser mesh of k-points changes the gradient by 12%.", "By Löwdin's projections, Bi1's p orbital along the axis of Vzz holds 1.32 electrons, and the two across it 1.32 each on average; Bi2's p orbital along the axis of Vzz holds 1.32 electrons, and the two across it 1.32 each on average. These counts move charge from anions to cations, so they compare only between sites with like neighbours, and to about 0.03 electron. In our tests an imbalance of under 0.2 electron followed the gradient poorly.", "At Y1, Y2 and As, a coarser mesh of k-points may change the gradient by up to a quarter, or by 0.04 × 10²¹ V/m² where it is small.", "Where the asymmetry is near 1, Vzz's sign and axis say little."]}, "run_times": {"this_property": ["r²SCAN+rVV10 single point with electric field gradients, 2 runs (8 atoms, 800 eV cutoff): 32 s (864 k-points) and 61 s (1,920 k-points) on 16 vCPUs (AMD EPYC).", "r²SCAN+rVV10 single point (8 atoms, 384 k-points): 11 s on 16 vCPUs (AMD EPYC).", "Together these used 28 vCPU-minutes."]}}